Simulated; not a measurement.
{"formula": "La8GeSe7", "space_group": "Fm-3m", "property": "electric field gradients and quadrupole couplings", "method": {"name": "r²SCAN+rVV10", "program": "dft", "known_error": "In our tests on 74 crystals, 83 quadrupole couplings of various elements lay typically 10% from the measured ones, and within 25% four times in five, though small ones can be far off."}, "notes": ["The gradients are for atoms at rest. Vzz is the tensor's principal value of largest size. A coupling is the size of eQVzz/h, for the isotope's tabulated quadrupole moment Q (Stone, IAEA, INDC(NDS)-0833, 2021). A site's number counts its element's sites in the structure's order."], "caution": "Some of these results are doubtful; see the notes after them.", "values": {"sites": {"La1": {"Vzz_1e21_V_per_m2": 0.0}, "La2": {"Vzz_1e21_V_per_m2": -5.04, "asymmetry": 0.0, "Vzz_axis": "along ⟨100⟩ (along its bonds to Ge and Se)", "isotope": "139La", "quadrupole_coupling_size_MHz": 25.1, "highest_NQR_line_MHz": 5.38}, "Ge": {"Vzz_1e21_V_per_m2": 0.0}, "Se1": {"Vzz_1e21_V_per_m2": 0.0}, "Se2": {"Vzz_1e21_V_per_m2": -1.56, "asymmetry": 0.31}}}, "structure": {"cell": {"a": 12.213}, "sites": [["La", "8c", 0.25, 0.25, 0.25], ["La", "24e", 0.2461, 0, 0], ["Ge", "4a", 0, 0, 0], ["Se", "4b", 0.5, 0.5, 0.5], ["Se", "24d", 0, 0.25, 0.25]], "relaxed_in": "r²SCAN+rVV10", "starting_structure": "a guess, made by putting other elements into another crystal's structure, and relaxing or resizing it with learned potentials"}, "ground_state": {"method": "r²SCAN+rVV10", "program": "dft", "energy_above_hull_meV_per_atom": 1, "magnetic_order": "none"}, "notes_on_the_results": {"notes": ["At Se2, a coarser mesh of k-points may change the gradient by up to a quarter, or by 0.04 × 10²¹ V/m² where it is small."]}, "run_times": {"this_property": ["r²SCAN+rVV10 single point with electric field gradients (16 atoms, 432 k-points): 10 s on 16 vCPUs (AMD EPYC).", "r²SCAN+rVV10 single point with electric field gradients (16 atoms, 6×6×6 k-mesh): 31 s on 4 vCPUs (AMD EPYC).", "Together these used 4.7 vCPU-minutes."]}}